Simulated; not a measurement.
{"formula": "BaCu2Si2", "space_group": "Cmcm", "property": "plasma frequency and Fermi velocity", "method": {"name": "r²SCAN", "program": "The DFT code and BoltzTraP2 26.3.1", "known_error": "In our tests on 28 metals, its plasma frequencies missed the measured ones by 13% in the median and were mostly too high, most of all in the magnets Fe and FeSn, at 1.7 and 2.6 times the measured."}, "notes": ["BoltzTraP2 interpolated the bands from 187 irreducible k-points. The sums over the Fermi surface are at 300 K, without spin–orbit coupling. The plasma frequency is Drude's, unscreened. All electrons are taken to have one mean free path λ, which isn't calculated. Correlations that make electrons heavier are left out."], "structure": {"cell": {"a": 6.506, "b": 5.376, "c": 11.873}, "sites": [["Ba", "4c", 0, 0.1949, 0.25], ["Cu", "8e", 0.1967, 0, 0], ["Si", "8f", 0, 0.3294, 0.5757]], "relaxed_in": "r²SCAN", "starting_structure": "a calculated one from the Alexandria database"}, "values": {"plasma_frequency_eV": 4.25, "rms_fermi_velocity_1e5_m_per_s": 6.06, "resistivity_times_mean_free_path_1e-16_ohm_m2": 17.3, "lowest_plasma_frequency_eV": 3.05, "highest_plasma_frequency_eV": 5.21, "resistivity_times_mean_free_path_along_best_axis_1e-16_ohm_m2": 12.4, "resistivity_times_mean_free_path_along_worst_axis_1e-16_ohm_m2": 28.6}, "ground_state": {"method": "r²SCAN", "program": "dft", "energy_above_hull_meV_per_atom": 63, "magnetic_order": "none"}, "notes_on_the_results": {"notes": ["The plasma frequency is 5.21 eV along b, 4.21 along a and 3.05 along c, with a root mean square of 4.25. On their own k-mesh, these sums have 0.39 states per eV and atom at the Fermi level.", "The resistivity times λ is 12.4 × 10⁻¹⁶ Ω m² along b, 17.4 along a and 28.6 along c, with a harmonic mean of 17.3."]}, "run_times": {"this_property": ["r²SCAN single point with band energies, 3 runs (10 atoms, 252 k-points): from 12 s (bands at 86 k-points) to 21 s (bands at 320 k-points) on 16 vCPUs (AMD EPYC), summing to 50 s.", "BoltzTraP2, band interpolation and Boltzmann transport, 2 runs (10 atoms, 7 bands): 5 s (86 irreducible k-points) and 5 s (187 irreducible k-points) on 4 vCPUs (AMD EPYC).", "Together these used 14 vCPU-minutes."]}}